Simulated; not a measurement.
{"property": "capture of carriers at a defect's level", "host": "wurtzite BeO", "formula": "BeO", "space_group": "P6_3mc", "defect": "B on a site of Be", "symbol": "B_Be", "level": "(-2/-3)", "method": "Every value is calculated by DFT, and not measured, in our plane-wave PAW DFT code. Each is under its method's name: the screened hybrid HSE06; DD-r²SCAN, which is r²SCAN with a share of 1/ε∞ = 0.338 of unscreened exact exchange; the middle-range hybrid HISS; or plain r²SCAN, whose gap is too narrow. The cell has 224 sites, on r²SCAN's lattice, with one mean-value k-point and smooth cutoffs centred on 510 eV (HSE06 and HISS) and 540 eV (DD-r²SCAN and r²SCAN). Each charge's start came from a search of many sites, shapes and spins in r²SCAN and HSE06, on an earlier build. HSE06 relaxed those starts. To find two states that a downhill path joins, one charge's structure is then given the other charge and relaxed. Each method relaxed both states at those spins, and followed each along the line through the minima, with closed shells kept unpolarised. Lower electronic states were searched for at both minima's structures, and not at the other points. The points take a looser SCF tolerance than the default, which moved a test's energy by under 0.2 meV. Where the carrier leaves its orbital on the defect, the difference of the two curves is extended as a straight line. Levels have Kumagai and Oba's correction (Phys. Rev. B 89, 195205), and count from that method's own band edges. The ions beyond the cell are added, as a second vibration that a point charge displaces, to the relaxation energies, Huang–Rhys factors, light, barriers and cross-sections. Cross-sections follow Alkauskas, Yan and Van de Walle (Phys. Rev. B 90, 075202), on each method's anharmonic curves. All take HSE06's electron–phonon coupling with the bands within 26 meV of the edge, uncorrected for the cell's charge, and a point charge's Sommerfeld factor at HSE06's harmonic mean mass. That analysis is by our own code. There is no spin–orbit coupling, dispersion term, vibrational entropy or narrowing of the gap by vibrations.", "lab_check": {"result": "This kind missed most of the marks that were set before it was compared with measurements. Only its levels passed. The figures are HSE06's, mostly for Si, Ge and GaN, and no gate oxide or silicon nitride was checked.", "levels": "Passed in HSE06 and DD-r²SCAN, and missed in the other two. 55 of 57 were found, and missed by 0.13 eV on average (10% of the gap), and by up to 0.67. DD-r²SCAN's missed by 0.13, HISS's by 0.18 and r²SCAN's by 0.28. Differences within a host missed by 0.14 eV, which is 90% of their mean size, though those over 0.2 eV had the right sign in 93% of pairs. The only three in oxides (Ga₂O₃ and ZnO) were all about 0.4 eV too shallow (34 to 71% of their depth). HSE06's gaps of GaN and AlN are 8% too narrow, and the other hybrids' 5 to 16% too wide. Oxides' gaps may be further off.", "relaxation_energies": "Missed. 20 were too large by 0.17 eV on average (53% of the measured mean), as an offset and not a factor, and the other hybrids' were larger still. In GaN about 0.07 eV of that comes from how the measured ones are defined. Changes within a host were good to 28%, and those over 0.1 eV had the right sign in 96% of pairs. Ten phonon energies were 37% too low, largely as they leave out the ions beyond the cell.", "light": "Missed. All 16 energies were too low, by 0.45 eV on average (17%; DD-r²SCAN's missed by 12% and HISS's by 11%) and by up to 1.3 in ZnO, though changes over 0.2 eV within a host all had the right sign. Ten widths in GaN were within 11% on average, but their order was unreliable.", "cross_sections": "Missed badly. 30 of 44 got a value. The 16 that release under three times their relaxation energy were off by a median factor of 10, and by up to 10⁵. The other 14 were off by a median factor of about 6,000, and by up to 10¹⁰ or more, nearly all too low, as were all 7 at attractive centres.", "barriers": "Missed. The cross-sections' own had a value for only 11, which missed by 0.02 eV on average, or as much as their size. Of the 16 classical barriers on the curves, 8 were under 0.1 eV, and the rest were 0.12 to 2.3 eV. So a high barrier or a small cross-section here doesn't show that the real capture is slow."}, "known_error": "A random sample, of 69 levels of 25 defects, was repeated in HSE06 in a cell about twice as large, at one k-point. In gaps over 2 eV the levels moved by 0.3% of the gap on average, the relaxation energies by 1.5% of their mean and the barriers by 5% of theirs. In narrower gaps those were 1.3%, 7% and 27%, the last mostly in a few cases. Cross-sections typically moved under twofold, but at worst by over 10⁵ (in Ge). By the later, fuller set of those repeats, about one in nine distances between the minima, and one in seven Huang–Rhys factors, moved by 10% or more. Searching 26 crossings in all coordinates changed their barriers by about 20% of their mean, and lowered 5 by over 0.1 eV. In a small cell, VASP's HSE06 repeated 172 sums of the two relaxation energies to 0.3% of their mean in the wider gaps, and to 0.5% in the narrower. In one more it ended in another electronic state, and was 55% higher. A barrier that rests on an extended curve is rough. Searching 61 defects again, with three times the random moves, found a lower state at 7 of their 183 stable charges (4%).", "definitions": "Q is the mass-weighted distance along the straight line from the higher charge's minimum (x = 0) to the lower's (x = 1). A charge's relaxation energy is its energy at the other's structure above its own minimum. Its phonon energy is from the cell's curvature along Q about that minimum, and its Huang–Rhys factor counts the phonons in its relaxation. A barrier on the curves is the least classical energy at which the two states meet, with the carrier at its band's edge. Tunnelling or a crossing off the line can make a real activation energy far lower, and a repulsive centre's field adds to it. Marcus's is (released − λ)²/4λ, for the mean relaxation energy λ, where the two are within twofold. A capture is inverted if it releases more than the final charge's relaxation energy. Light's energies are vertical ones, between the level and that band's edge. They're given where they lie in the gap and both charges keep the carrier on the defect, and don't show that it glows. A width is at half height, for a Gaussian. It takes one vibration along the line for all those in the cell, and so is narrower than they would give wherever soft and stiff ones both take part. A cross-section is for direct capture by many phonons alone, into one final structure, and is the coefficient over √(3kT/m), with the density-of-states mass. It leaves out capture through excited or hydrogen-like states, other vibrations, Auger capture and light, so a real one can be far larger. The carrier is taken to be in its band, though many oxides trap holes by themselves. A host's atom between the sites, with an empty site beside it, has sometimes just swung aside by about 1 Å, with its bonds whole. A small v is a vacancy.", "notes_with_values_in_HSE06_unless_they_name_another_method": ["Some of these results are doubtful; see the notes after them."], "band_gap_eV": {"HSE06": 9.56, "DD-r²SCAN": 11.71, "HISS": 10.84, "r²SCAN": 8.56}, "level_above_valence_band_eV": {"HSE06": 7.86, "DD-r²SCAN": 9.27, "HISS": 8.7, "r²SCAN": 7.19}, "distance_between_the_minima_u½Å": {"HSE06": 4.16, "DD-r²SCAN": 4.3, "HISS": 4.26, "r²SCAN": 4.19}, "longest_move_of_an_atom_Å": {"HSE06": 0.73, "DD-r²SCAN": 0.75, "HISS": 0.74, "r²SCAN": 0.73}, "part_of_each_relaxation_energy_from_ions_beyond_the_cell_eV": 0.35, "states": [{"charge": -2, "net_spin_μB": 1, "structure_in_HSE06": "One B lies 0.94 Å from a 4-fold site of Be, with 2 O at 1.40 to 1.67 Å and 2 Be at 1.85 to 1.86 Å. Of the host's other atoms, these have drawn together: O–Be from 2.72 to 1.67 Å and Be–Be from 2.68 to 2.22 Å. Of the host's other atoms, these have drawn apart: O–Be from 1.64 to 2.47 Å, Be–O from 1.65 to 2.30 Å and Be–O from 1.65 to 2.44 Å.", "relaxation_energy_eV": {"HSE06": 2.41, "DD-r²SCAN": 2.6, "HISS": 2.63, "r²SCAN": 2.39}, "phonon_energy_meV": {"HSE06": 66, "DD-r²SCAN": 67, "HISS": 67, "r²SCAN": 65}, "Huang_Rhys_factor": {"HSE06": 34.0, "DD-r²SCAN": 36.0, "HISS": 36.0, "r²SCAN": 34.0}}, {"charge": -3, "net_spin_μB": 0, "structure_in_HSE06": "One B lies 0.81 Å from a 4-fold site of O, with 1 O at 1.37 Å and 4 Be at 1.78 to 2.06 Å. A 4-fold site of Be is empty, 1.33 Å from the B. Of the host's other atoms, these have drawn together: Be–Be from 2.69 to 2.16 Å, Be–Be from 2.69 to 2.24 Å and Be–Be from 2.68 to 2.12 Å. Of the host's other atoms, these have drawn apart: O–Be from 1.64 to 2.75 Å, Be–O from 1.64 to 2.50 Å and Be–O from 1.65 to 2.59 Å.", "relaxation_energy_eV": {"HSE06": 2.52, "DD-r²SCAN": 2.59, "HISS": 2.58, "r²SCAN": 2.48}, "phonon_energy_meV": {"HSE06": 72, "DD-r²SCAN": 72, "HISS": 73, "r²SCAN": 72}, "Huang_Rhys_factor": {"HSE06": 32.0, "DD-r²SCAN": 34.0, "HISS": 33.0, "r²SCAN": 32.0}}], "electron_capture": {"reaction": "B_Be(-2) + e⁻ → B_Be(-3)", "centre": "repulsive", "energy_released_eV": {"HSE06": 1.7, "DD-r²SCAN": 2.45, "HISS": 2.14, "r²SCAN": 1.37}, "barrier_on_the_curves_eV": {"DD-r²SCAN": 0.01}, "Marcus's_barrier_eV": {"HSE06": 0.06, "DD-r²SCAN": 0.0, "HISS": 0.02, "r²SCAN": 0.12}, "absorbed_light_that_frees_the_carrier_eV": {"HSE06": 4.11, "DD-r²SCAN": 5.05, "HISS": 4.78, "r²SCAN": 3.76}, "doubts_on_the_cross_section": "A point charge overstates the repulsion of so heavy or weakly screened a carrier.", "direct_multiphonon_cross_section_at_300_K_cm²": {"HSE06": "under 1e-24", "DD-r²SCAN": 1.1e-21, "HISS": 6.7e-23, "r²SCAN": "under 1e-24"}, "in_HSE06": {"coupling_eV_per_u½Å": 0.0055, "coupling_taken_at": "B_Be(-3)", "Sommerfeld_factor_at_300_K": 1.3e-06}}, "hole_capture": {"reaction": "B_Be(-3) + h⁺ → B_Be(-2)", "centre": "attractive", "energy_released_eV": {"HSE06": 7.86, "DD-r²SCAN": 9.27, "HISS": 8.7, "r²SCAN": 7.19}, "barrier_on_the_curves_eV": {"HSE06": "over 2.5", "DD-r²SCAN": "over 2.5", "HISS": "over 2.5", "r²SCAN": "over 2.5"}, "Marcus's_barrier_eV": {"HSE06": "over 2.5", "DD-r²SCAN": "over 2.5", "HISS": "over 2.5", "r²SCAN": 2.31}, "emitted_light_eV": {"HSE06": 5.45, "DD-r²SCAN": 6.67, "HISS": 6.07, "r²SCAN": 4.79}, "its_width_at_0_K_eV": {"HSE06": 0.72, "DD-r²SCAN": 0.74, "HISS": 0.74, "r²SCAN": 0.72}, "doubts_on_the_cross_section": "In HSE06 the capture releases over three times its relaxation energy, where one vibration gives far too little, and other routes usually take over. An attractive centre often captures much faster through its hydrogen-like states.", "direct_multiphonon_cross_section_at_300_K_cm²": {"HSE06": "under 1e-24", "DD-r²SCAN": "under 1e-24", "HISS": "under 1e-24", "r²SCAN": "under 1e-24"}, "in_HSE06": {"coupling_eV_per_u½Å": 0.03, "coupling_taken_at": "B_Be(-2)", "Sommerfeld_factor_at_300_K": 66.0}}, "agreement_between_methods": {"the_level_lies": {"in the gap's upper half": "HSE06, DD-r²SCAN, HISS and r²SCAN"}, "the_lower_barrier_on_the_curves_is": {"the electron's": "HSE06, DD-r²SCAN, HISS and r²SCAN"}, "the_electron's_capture_is": {"not inverted": "HSE06, DD-r²SCAN, HISS and r²SCAN"}, "the_hole's_capture_is": {"inverted": "HSE06, DD-r²SCAN, HISS and r²SCAN"}, "range_of_λ_among_the_hybrids_as_percent_of_its_mean": 6}, "atoms_in_HSE06": {"orbital_that_takes_the_carrier": "By Löwdin's projections at x = 0.43 and one k-point, which can make like atoms differ, it has 60% on B1 (mostly p), 8% on O1 (mostly p) and 6% on Be4 (mostly p), and 1% on the half of the atoms that is furthest from the defect.", "bonds_and_near_distances_that_change_most_Å_from_-2_to_-3": ["Be4–B1 3.108 → 1.992", "Be4–O4 1.646 → 2.500", "O3–Be5 1.671 → 2.477", "Be3–Be4 2.818 → 2.161", "Be3–B1 2.465 → 1.870", "Be5–O5 2.303 → 1.728"], "columns": "atom | place at x = 0, in Å from the defect's middle | move to x = 1, in Å | moments at x = 0 and 1, in μB | Bader charges likewise", "nearest_atoms": ["B1 | 0.00 0.00 0.00 | -0.13 0.25 -0.40 | 0.43 0.00 | 0.12 -0.67", "O1 | 0.95 0.62 -0.82 | 0.24 -0.14 0.13 | 0.12 0.00 | -1.73 -1.74", "O2 | -0.80 -1.41 -0.43 | -0.14 -0.18 0.06 | 0.04 0.00 | -1.72 -1.69", "Be1 | -1.09 1.47 0.28 | -0.06 0.06 0.03 | 0.08 0.00 | 1.69 1.69", "Be2 | 0.35 0.60 1.73 | -0.04 0.05 -0.15 | 0.07 0.00 | 1.71 1.72", "Be3 | 0.59 0.75 -2.27 | -0.07 -0.10 0.17 | 0.02 0.00 | 1.74 1.73", "O3 | 0.49 -0.86 2.33 | -0.01 0.03 -0.34 | 0.05 0.00 | -1.76 -1.73", "Be4 | -2.21 0.78 -2.04 | 0.62 -0.21 0.33 | 0.01 0.00 | 1.75 1.71", "Be5 | 0.50 -0.75 4.00 | -0.01 -0.01 0.47 | 0.00 0.00 | 1.75 1.75", "O4 | -3.56 1.55 -2.59 | -0.12 0.07 -0.03 | 0.00 0.00 | -1.75 -1.73", "O5 | 0.49 -0.80 6.30 | -0.01 0.00 -0.10 | 0.00 0.00 | -1.73 -1.75"]}, "curves_in_HSE06": {"columns": "x | Q in u½Å | the cell's energy in eV above its own minimum, of B_Be(-2) | of B_Be(-3). Brackets mark a point that the curve leaves out, as one charge's electrons are changing their state there or before it, and a dash one that wasn't obtained.", "points": ["-0.40 | -1.68 | 2.659 | 4.788", "-0.32 | -1.32 | 1.445 | 3.611", "-0.23 | -0.94 | 0.628 | 2.826", "-0.16 | -0.66 | 0.278 | 2.490", "0.00 | 0.00 | 0.000 | 2.169", "0.14 | 0.59 | 0.132 | 2.110", "0.29 | 1.19 | 0.390 | 1.983", "0.43 | 1.78 | 0.634 | 1.662", "0.57 | 2.38 | 0.844 | 1.174", "0.71 | 2.97 | 1.089 | 0.632", "0.86 | 3.56 | 1.462 | 0.187", "1.00 | 4.16 | 2.062 | 0.000", "1.13 | 4.70 | 2.901 | 0.202", "1.22 | 5.07 | 3.715 | 0.629", "1.31 | 5.47 | 4.891 | 1.434", "1.41 | 5.85 | 6.422 | 2.642"]}, "host_crystal": {"primitive_cell_Å": ["2.6907 0.0000 0.0000", "-1.3454 2.3303 0.0000", "0.0000 0.0000 4.3706"], "supercell_matrix": [[-3, -5, 1], [-5, -3, -1], [4, 1, -2]], "nearest_image_Å": 12.5, "means_over_directions_in_r²SCAN": {"optical_permittivity": 2.96, "static_permittivity": 6.98, "mean_longitudinal_optical_phonon_meV": 137}, "masses_of_one_band_and_valley_in_HSE06": {"electron": {"density_of_states": 0.57, "harmonic_mean": 0.57}, "hole": {"density_of_states": 1.5, "harmonic_mean": 0.88}}}, "notes_on_the_results": {"notes_with_values_in_HSE06_unless_they_name_another_method": ["This B_Be(-2) lies 0.07 eV above the lowest that was found at that charge, and so is metastable. The level between the two charges' lowest states is at 7.94 eV from the valence band's edge.", "B_Be(-2) is never the lowest charge (a negative U), by at least 0.43 eV: -1 and -3 are equal at 8.37 eV from the valence band's edge.", "In HSE06, DD-r²SCAN, HISS and r²SCAN an atom moves by over 0.6 Å, so one straight vibration describes the change only roughly."]}, "run_times": ["HSE06 relaxation and search for lower electronic states in our DFT code, 4 runs (224 atoms): 17 to 29 s each on one H100.", "HSE06 in our DFT code: both charges' relaxations, the points of both curves, and the searches for lower electronic states (224 atoms): 150 s on one H100.", "HSE06 relaxation of the perfect supercell, and band edges in the primitive cell, in our DFT code (224 atoms): 22 s on one H100.", "HSE06 electron–phonon couplings with the band edges in our DFT code (224 atoms): 92 s on one H100.", "DD-r²SCAN in our DFT code: both charges' relaxations, the points of both curves, and the searches for lower electronic states (224 atoms): 302 s on one H100.", "DD-r²SCAN relaxation of the perfect supercell, and band edges in the primitive cell, in our DFT code (224 atoms): 14 s on one H100.", "HISS in our DFT code: both charges' relaxations, the points of both curves, and the searches for lower electronic states (224 atoms): 220 s on one H100.", "HISS relaxation of the perfect supercell, and band edges in the primitive cell, in our DFT code (224 atoms): 36 s on one H100.", "r²SCAN in our DFT code: both charges' relaxations, the points of both curves, and the searches for lower electronic states (224 atoms): 778 s on 32 vCPUs (AMD EPYC 9755).", "r²SCAN relaxation of the perfect supercell, and band edges in the primitive cell, in our DFT code (224 atoms): 10 s on 32 vCPUs (AMD EPYC)."]}